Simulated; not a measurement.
{"title": "Diffusion of Re through IrO₂, by Ir vacancies", "series": ["Guests in IrO₂, on the Ir site", "Re in conducting borides, oxides and phosphides, on a metal's site"], "method": "Plane-wave PAW DFT in our DFT code, in a neutral periodic cell of the ideal crystal, of fixed size, at 0 K, with no zero-point energy or spin–orbit coupling. The learned potentials PET-MAD-S 1.6 and PET-OMat-S 1.0 proposed starting structures, and give none of the values. r²SCAN relaxed them with quicker settings: a 2×2×2 k-mesh, a smearing of 0.2 eV, coarser grids, larger cores for a host's late metals, and plane waves that fade out around 390 eV. r²SCAN's energies are single points at those structures, on a 5×5×5 mesh (interpolated from a coarser one) with that cutoff at 570 eV and a search for lower electronic and magnetic states, and are extrapolated from a smearing of 0.1 eV to none. PBEsol, RPBE and optB86b-vdW gave single points on the coarse mesh, with spin only where r²SCAN has moments and with those structures stretched to each one's own lattice, and take r²SCAN's correction for the mesh.", "search": "As the barrier was high, each potential led a search of its own. In the one that is kept, the potential found 21 forms and tried 207 paths between them. Over both, r²SCAN made 42 relaxations, screened the saddles that could matter by single points, and made 36 climbing-image elastic bands, from bent starts. No saddle's vibrations were calculated. The search allows one vacancy, within 5.7 Å of the guest, and at most one host atom on a wrong site, so it leaves out clusters of vacancies. This is diffusion through the perfect lattice, while in a real film grain boundaries are often much faster.", "definitions": "The migration barrier is the highest saddle of the lowest path found on which the guest can travel without end, over the defect's lowest form. The pair has to travel as a whole, so the vacancy must also get round the guest, or leave it and come back. A binding energy is positive where the two attract. The activation energies are the highest saddle over the lone guest on its site, with and without the cost of making the vacancy, and hold at low temperature while few guests are paired. But where a vacancy costs less than the binding energy, most guests on these sites are paired in equilibrium, so the one with equilibrium vacancies counts from the pair, and equals the migration barrier. Clusters aren't allowed for. A guest that prefers another sort of site has to pay that difference too. A removed host atom goes to a reservoir at either of two limits. Each is where the host meets that pure element (face-centred cubic Ir; O₂ gas) or, if that comes first, where the other element's vacancies cost nothing. Each method has its own limits, which are named as in r²SCAN. These are outer bounds, which ignore antisites, the host's other compounds and any that the guest would form. A relaxation volume is by how much the defect would swell the crystal at a fixed shape (which the bulk modulus also assumes), and directions are on the conventional cell's three axes.", "known_errors": "Against measurements, the main method's activation energies with equilibrium vacancies, taken at a pure element's chemical potential or midway between the two and not at these records' narrower limits, were 51% off on average (2.25 eV, and at worst 101% too high, for Mo in MoSi₂) for 10 cases in TiC, ZrC, NbC, NiAl, MoSi₂, TiSi₂, CoSi₂ and TiN, and 9 were too high. That misses our mark for the values. The other functionals erred alike. The cell's size and the search's limits explain a part. The rest, which wasn't tested, is probably that real samples are off stoichiometry, and diffuse by clusters of defects or along boundaries. So diffusion in a real film may be many decades faster. The barrier wasn't checked apart from the other terms. In tests, a final mesh 1.6 times as dense moved 9 barriers by 0.01 eV on average (0.4% of their size, and 0.03 eV at most), and 21 vacancies' formation energies by 0.03 eV on average (1.4% of their size, and 0.13 eV at most). Cells of twice the size moved 14 barriers by 0.09 eV on average (3.0% of their size, and 0.39 eV at most), and 12 vacancies' formation energies by 0.07 eV on average (2.3% of their size, and 0.29 eV at most). VASP in our DFT code's place moved 7 barriers by 0.01 eV on average (0.3% of their size, and 0.02 eV at most), and 4 vacancies' formation energies by 0.01 eV on average (0.3% of their size, and 0.02 eV at most). The search can miss a lower path or form. Of 53 routes that a test searched again, twice as hard and with other potentials, 4 ended with a saddle or a resting form over 0.1 eV lower, and 2 with one that much higher, by up to 23% of the barrier. Binding energies are less sure in proportion. The denser mesh moved 7 of them by 0.03 eV on average (9% of their size, and 0.06 eV at most), and the larger cells moved 10 by 0.04 eV (10%, and 0.14 eV at most).", "host": {"name": "IrO₂", "structure": "rutile", "space_group": "P4_2/mnm (136)", "r²SCAN lattice constants, Å": [4.488, 4.488, 3.161], "r²SCAN bulk modulus, GPa": 305, "supercell": "144 sites, at least 12.69 Å from their images", "formation energy, eV per atom": {"r²SCAN": -0.95, "PBEsol": -0.88, "RPBE": -0.61, "optB86b-vdW": -0.95}, "r²SCAN mean Bader charges, e": {"Ir": 1.86, "O": -0.93}, "r²SCAN chemical potentials, in eV from the pure elements'": {"Ir-rich": {"Ir": 0.0, "O": -1.43}, "O-rich": {"Ir": -2.86, "O": 0.0}}}, "values": {"migration barrier, eV": {"r²SCAN": 5.83, "PBEsol": 5.68, "RPBE": 5.13, "optB86b-vdW": 5.52}, "vacancy's formation energy, eV": {"against pure Ir": {"r²SCAN": 3.88, "PBEsol": 2.99, "RPBE": 2.2, "optB86b-vdW": 3.08}, "Ir-rich": {"r²SCAN": 3.88, "PBEsol": 2.99, "RPBE": 2.2, "optB86b-vdW": 3.08}, "O-rich": {"r²SCAN": 1.02, "PBEsol": 0.34, "RPBE": 0.38, "optB86b-vdW": 0.24}}, "activation energy with equilibrium vacancies, eV": {"Ir-rich": {"r²SCAN": 8.1, "PBEsol": 7.06, "RPBE": 5.77, "optB86b-vdW": 7.05}, "O-rich": {"r²SCAN": 5.83, "PBEsol": 5.68, "RPBE": 5.13, "optB86b-vdW": 5.52}}, "binding energy of the lowest pair, eV": {"r²SCAN": 1.61, "PBEsol": 1.61, "RPBE": 1.56, "optB86b-vdW": 1.55}, "activation energy at a fixed concentration of vacancies, eV": {"r²SCAN": 4.22, "PBEsol": 4.07, "RPBE": 3.57, "optB86b-vdW": 3.97}, "r²SCAN binding energy of a pair 5.71 Å apart, partly with the quicker settings, eV": 0.02, "the path's highest hop that moves the guest": {"in which": "the guest moves 2.25 Å", "its top over the lowest pair, eV": {"r²SCAN": 5.83, "PBEsol": 5.68, "RPBE": 5.13, "optB86b-vdW": 5.52}}, "directions": "That barrier is for travel in all three dimensions.", "agreement": "r²SCAN, PBEsol, RPBE and optB86b-vdW put the migration barrier from 5.13 to 5.83 eV, a spread of 12% of r²SCAN's value."}, "rates": {"about": "Each is log₁₀ of a rate in s⁻¹, as ν exp(−E/kT) with that functional's energy. ν is 5 THz, the frequency in a sine-shaped well of the limiting hop's r²SCAN height, length and mass. That leaves out the entropy and the number of equivalent hops, which can add two or more decades, and an error of 0.1 eV is 0.75 decades at 400 °C.", "one pair's passages over the highest saddle": {"100 °C": {"r²SCAN": -66.1, "PBEsol": -64.0, "RPBE": -56.6, "optB86b-vdW": -61.9}, "400 °C": {"r²SCAN": -31.0, "PBEsol": -29.8, "RPBE": -25.7, "optB86b-vdW": -28.7}, "800 °C": {"r²SCAN": -14.7, "PBEsol": -14.0, "RPBE": -11.4, "optB86b-vdW": -13.2}}}, "the lowest form, in r²SCAN": {"form": "The guest is on a site of Ir, 0.12 Å from its centre. Empty site: Ir (3.0 Å from the guest).", "guest's nearest atoms' distances, Å": {"O": [1.77, 1.77, 1.95, 1.95, 2.01, 2.01]}, "guest's Bader charge, e": 2.84, "guest's Bader volume, Å³": 9.5, "guest's moment, μB": 0.0, "relaxation volume, Å³": -0.9, "atoms around the guest (x y z from it, Å)": "O -0.93 0.93 1.19; O 0.93 -0.93 1.19; O -1.37 -1.38 -0.10; O 1.37 1.38 -0.10; O -0.84 0.84 -1.62; O 0.84 -0.84 -1.62; Ir 0.00 0.00 -3.26; O -1.43 3.15 -0.13; O 1.43 -3.15 -0.13; O -3.16 1.43 -0.13; O 3.16 -1.43 -0.13"}, "the highest saddle, in r²SCAN": {"on a hop in which": "the guest moves 2.25 Å", "guest's nearest atoms' distances, Å": {"O": [1.69, 1.85, 1.85, 1.99]}, "guest's Bader charge, e": 2.51, "guest's Bader volume, Å³": 11.9, "guest's moment, μB": 0.53, "relaxation volume, Å³": 3.0, "atoms around the guest (x y z from it, Å)": "O 1.11 0.80 -1.00; O -1.66 0.17 0.82; O 0.27 -1.66 0.78; O 0.66 0.62 1.78; Ir -0.65 -0.73 2.37; O -1.30 0.32 -2.31; O 0.41 -1.44 -2.37; O -1.91 -2.00 -0.79; O 0.29 3.05 0.73; O -1.89 2.48 -0.81; O 3.17 0.20 0.74; O 2.60 -1.99 -0.83; Ir -2.86 1.69 0.76; Ir 1.77 -2.91 0.74"}, "path": {"about": "Energies here are r²SCAN's with the quicker settings, over form A, which is the lowest with the final ones. These hops can be repeated without end, and each round advances the guest by 2.24 Å along [1 0 0] on average.", "forms": {"A": {"energy, eV": 0.0, "form": "The guest is on a site of Ir, 0.12 Å from its centre. Empty site: Ir (3.0 Å from the guest)."}, "B": {"energy, eV": 4.93, "form": "The guest is on a site of Ir, 0.11 Å from its centre. Empty or shared sites: Ir (3.1 Å from the guest), Ir (3.5 Å from the guest). An atom of Ir (3.4 Å from the guest) lies off the sites, 1.8 Å from an atom of O."}, "C": {"energy, eV": 1.0, "form": "The guest is on a site of Ir, 0.09 Å from its centre. Empty site: Ir (3.5 Å from the guest)."}, "D": {"energy, eV": 2.53, "form": "The guest lies off the sites, 1.37 Å from the nearest. Empty sites: Ir (1.4 Å from the guest), Ir (2.3 Å from the guest)."}, "E": {"energy, eV": 1.17, "form": "The guest is on a site of Ir, 0.07 Å from its centre. Empty site: Ir (3.5 Å from the guest)."}, "F": {"energy, eV": 2.7, "form": "The guest is on a site of Ir, 0.02 Å from its centre. Empty or shared sites: Ir (3.2 Å from the guest), Ir (3.6 Å from the guest). An atom of Ir (3.3 Å from the guest) lies off the sites, 1.88 Å from an atom of O."}}, "hops": [{"from": "A", "to": "B", "in which": "an atom of Ir moves 2.46 Å", "top, eV": 5.61}, {"from": "B", "to": "C", "in which": "an atom of Ir moves 1.84 Å", "top, eV": 5.32}, {"from": "C", "to": "D", "in which": "the guest moves 2.25 Å", "top, eV": 5.85}, {"from": "D", "to": "E", "in which": "the guest moves 1.31 Å", "top, eV": 3.25}, {"from": "E", "to": "F", "in which": "an atom of Ir moves 1.3 Å", "top, eV": 3.8}, {"from": "F", "to": "A", "in which": "an atom of Ir moves 2.43 Å", "top, eV": 5.47}]}, "run_times": ["r²SCAN relaxation of the perfect supercell, in our DFT code (144 atoms): 59 s on 16 vCPUs (AMD EPYC).", "r²SCAN single points at the full cutoff, on the fine mesh with a search for lower electronic states, and on the coarse mesh, in our DFT code, 2 runs (143 to 144 atoms): 539 to 2,387 s each on 32 vCPUs (AMD EPYC).", "single points in PBEsol, RPBE, optB86b-vdW, in our DFT code, 2 runs (143 to 144 atoms): 159 to 240 s each on 8 vCPUs (AMD EPYC).", "relaxations of a reference crystal or molecule in each functional, in our DFT code, 8 runs (1 to 6 atoms): 8 to 46 s each on 8 vCPUs (AMD EPYC).", "a search for forms and paths with the learned potential PET-MAD-S 1.6, which only proposes structures (143 atoms): 4,398 s on 8 vCPUs (AMD EPYC).", "a stretch of the search for the lowest path, which is many r²SCAN relaxations and elastic bands, in our DFT code, 2 runs (143 atoms): 1,711 to 1,870 s each on one H100.", "a search for forms and paths with the learned potential PET-OMat-S 1.0, which only proposes structures (143 atoms): 4,014 s on 8 vCPUs (Intel Xeon).", "r²SCAN single points at the full cutoff, on the fine mesh with a search for lower electronic states, and on the coarse mesh, in our DFT code, 5 runs (143 to 144 atoms): 47 to 180 s each on one H100.", "single points in PBEsol, RPBE, optB86b-vdW, in our DFT code, 2 runs (143 to 144 atoms): 48 to 178 s each on one H100.", "a search for single sites' forms with the learned potential PET-MAD-S 1.6, which only proposes structures, 2 runs (143 to 144 atoms): 151 to 1,328 s each on 4 vCPUs (AMD EPYC).", "r²SCAN relaxations of one site, in our DFT code, 2 runs (143 to 144 atoms): 71 to 399 s each on 8 vCPUs (AMD EPYC, AMD EPYC 9755)."]}